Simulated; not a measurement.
{"formula": "V2CuSb3", "space_group": "P-4m2", "property": "magnetic moments under pressure", "method": {"name": "r²SCAN, from cells of slightly less and more volume with the shape and atoms relaxed, at 0 K", "program": "dft", "known_error": "In our tests of r²SCAN on three strongly magnetic metals, the net moment's fall with pressure was within 12% of the measured one in two of them, but three times too small in YFe₂, and in 29 crystals whose d ln m/d ln V was 1 or more, another meta-GGA found no magnetic order in half, and typically differed by a factor of two in the rest."}, "notes": ["r²SCAN can give V, Cr or Mn moments that are too large, or that the real metal lacks, and may then make it far too soft. In one test, on ten metals in which a third or more of the atoms were of those elements and had at least 1 μB, three bulk moduli were 24 to 43% below the measured ones, and the rest within 18%.", "The values leave out spin–orbit coupling.", "The remaining notes are on the crystal's structure and ground state.", "r²SCAN can give a metal moments that are too large, or that the real one lacks, and can choose the wrong order."], "caution": "The crystal's structure or ground state is in some doubt; see the notes after the results.", "structure": {"cell": {"a": 3.705, "c": 8.063}, "sites": [["V", "2g", 0, 0.5, 0.2619], ["Cu", "1a", 0, 0, 0], ["Sb", "1b", 0.5, 0.5, 0], ["Sb", "2g", 0, 0.5, 0.6201]], "relaxed_in": "r²SCAN", "starting_structure": "a calculated one from the Alexandria database"}, "values": {"log_moment_slope_with_log_volume": 1.24, "hydrostatic_bulk_modulus_GPa": 108}, "ground_state": {"method": "r²SCAN", "program": "dft", "energy_above_hull_meV_per_atom": 123, "magnetic_order": "ferromagnetic", "kind_of_order_is_decided_in_this_method": false}, "notes_on_the_results": {"notes": ["With 2% less and more volume (steps of 0.02 in ln V), and the shape and atoms relaxed, in the same magnetic order, the pressure changes by +2.28 and −2.06 GPa, which is a bulk modulus of 108 GPa. Each 1% of volume changes a by 0.33% and c by 0.34%.", "The integral of the spin density's size, which is 0.53 μB per atom, changes by −2.42% when squeezed and by +2.55% when stretched, so d ln m/d ln V is 1.24. The net moment changes by −0.015 and +0.014 μB per formula unit.", "The remaining notes are on the crystal's structure and ground state.", "The magnetic order is undecided, since the lowest states are too close to rank with confidence."]}, "run_times": {"this_property": ["r²SCAN relaxation in a fixed cell, 5 runs (6 atoms, 768 k-points, spin-polarised): from 17 s to 25 s (both of those: 3 steps) on 16 vCPUs (Intel Xeon), summing to 1.7 min."]}}